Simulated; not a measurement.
{"series": "Selective deposition: each precursor on a layer of SiMe₃(NMe₂) [(dimethylamino)trimethylsilane] on bare RuO₂(110)", "what_changes": "the precursor", "about": "These values are gathered from the members' own records, and the series may have further members that aren't given here. A pair of members is compared in the methods that have both. The methods disagree on it if two put it in opposite orders, each by more than any stated margin, and it's otherwise too close to tell if one is within that margin. Signs are counted likewise. A percentage is null where the mean size is within the margin. Agreement between methods doesn't show that they're right.", "quantities": [{"quantity": "the whole precursor's adsorption energy on the full layer, in eV", "methods_and_checks": ["Plane-wave PAW DFT on slabs in the DFT code. Learned potentials proposed the structures, r²SCAN+rVV10 converged them, and any other method is a single point on those. Energies have no zero-point terms. Each member has the fastest of its searched reactions, by transition-state theory at 250 °C and 10 Pa, so the sort can change along the series. A product can fall back until its by-product leaves, or until a further step uses it up, which is assumed to take a second. An H atom that splits off an arriving molecule on a metal is assumed not to return. The layer is one packing in a small periodic cell, on an ideal slab, and a missing molecule repeats in every cell. A real layer has a range of gaps, and boundaries and dirt, and can spread aside to make room. A co-reactant can also change it, as by hydrolysing a silane's remaining ligands. So these numbers don't say whether a real film grows. No barrier in a layer has been checked against a measurement. Forty cases on layers were searched again, from another seed and with twice the effort. In r²SCAN+rVV10, 76 bound states moved by 0.06 eV on average (5% of the binding), and three were lower by 0.2 to 0.9 eV. 126 reactions' tops moved by 0.15 eV (13% of their mean distance from the gas's level): 12 were lower by 0.2 to 1.3 eV, and 14 higher by 0.2 to 1.0. So the fastest rate at 250 °C moved over a hundredfold on 17 of 75 faces. Both searches share their potentials and their rules for sites, and can miss the same path. These are calculated steps on ideal slabs, and no forecast of whether or where a film grows, even where the methods agree. A rule that we built on such steps called 22 of 50 published cases of selective deposition rightly (44%), where always saying “no selectivity” gets 25."], "members": [{"member": "HfCl₄ [hafnium tetrachloride]", "note": "It binds more strongly beyond a barrier to its entry.", "r²SCAN+rVV10": -0.45, "rev-vdW-DF2": -0.4, "optB88-vdW": -0.6}, {"member": "MoCl₅ [molybdenum pentachloride]", "note": "It's held by a transfer of charge, with no bond, and so this depends on its coverage.", "r²SCAN+rVV10": -1.21, "rev-vdW-DF2": -1.04, "optB88-vdW": -1.28}], "agreement": {"margin": 0.1, "all methods": {"on_each_member's_sign": {"agree": 2, "disagree": 0}, "on_each_pair's_order": {"agree": 1, "disagree": 0}}, "rev-vdW-DF2 against r²SCAN+rVV10": {"on_each_member's_sign": {"agree": 2, "disagree": 0}, "on_each_pair's_order": {"agree": 1, "disagree": 0}, "mean_difference": 0.11, "mean_absolute_difference_as_percent_of_the_mean_size": 13.3, "mean_absolute_difference_in_changes_between_members_as_percent_of_their_mean_size": 15.8}, "optB88-vdW against r²SCAN+rVV10": {"on_each_member's_sign": {"agree": 2, "disagree": 0}, "on_each_pair's_order": {"agree": 1, "disagree": 0}, "mean_difference": -0.11, "mean_absolute_difference_as_percent_of_the_mean_size": 13.3, "mean_absolute_difference_in_changes_between_members_as_percent_of_their_mean_size": 10.5}}}, {"quantity": "the energy of the fastest reaction's top on the full layer, from the reactants, in eV"}, {"quantity": "the whole precursor's adsorption energy on the layer with one molecule missing, in eV", "methods_and_checks": ["Plane-wave PAW DFT on slabs in the DFT code. Learned potentials proposed the structures, r²SCAN+rVV10 converged them, and any other method is a single point on those. Energies have no zero-point terms. Each member has the fastest of its searched reactions, by transition-state theory at 250 °C and 10 Pa, so the sort can change along the series. A product can fall back until its by-product leaves, or until a further step uses it up, which is assumed to take a second. An H atom that splits off an arriving molecule on a metal is assumed not to return. The layer is one packing in a small periodic cell, on an ideal slab, and a missing molecule repeats in every cell. A real layer has a range of gaps, and boundaries and dirt, and can spread aside to make room. A co-reactant can also change it, as by hydrolysing a silane's remaining ligands. So these numbers don't say whether a real film grows. No barrier in a layer has been checked against a measurement. Forty cases on layers were searched again, from another seed and with twice the effort. In r²SCAN+rVV10, 76 bound states moved by 0.06 eV on average (5% of the binding), and three were lower by 0.2 to 0.9 eV. 126 reactions' tops moved by 0.15 eV (13% of their mean distance from the gas's level): 12 were lower by 0.2 to 1.3 eV, and 14 higher by 0.2 to 1.0. So the fastest rate at 250 °C moved over a hundredfold on 17 of 75 faces. Both searches share their potentials and their rules for sites, and can miss the same path. These are calculated steps on ideal slabs, and no forecast of whether or where a film grows, even where the methods agree. A rule that we built on such steps called 22 of 50 published cases of selective deposition rightly (44%), where always saying “no selectivity” gets 25."], "members": [{"member": "HfCl₄ [hafnium tetrachloride]", "r²SCAN+rVV10": -3.46, "rev-vdW-DF2": -3.25, "optB88-vdW": -3.47}, {"member": "MoCl₅ [molybdenum pentachloride]", "r²SCAN+rVV10": -3.0, "rev-vdW-DF2": -3.07, "optB88-vdW": -3.3}], "agreement": {"margin": 0.1, "all methods": {"on_each_member's_sign": {"agree": 2, "disagree": 0}, "on_each_pair's_order": {"agree": 1, "disagree": 0}}, "rev-vdW-DF2 against r²SCAN+rVV10": {"on_each_member's_sign": {"agree": 2, "disagree": 0}, "on_each_pair's_order": {"agree": 1, "disagree": 0}, "mean_difference": 0.07, "mean_absolute_difference_as_percent_of_the_mean_size": 4.3, "mean_absolute_difference_in_changes_between_members_as_percent_of_their_mean_size": 60.9}, "optB88-vdW against r²SCAN+rVV10": {"on_each_member's_sign": {"agree": 2, "disagree": 0}, "on_each_pair's_order": {"agree": 1, "disagree": 0}, "mean_difference": -0.155, "mean_absolute_difference_as_percent_of_the_mean_size": 4.8, "mean_absolute_difference_in_changes_between_members_as_percent_of_their_mean_size": 63.0}}}]}